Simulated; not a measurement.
{"fragment": "Al(CH3)2", "formula": "AlC2H6", "face": "Mo(321)", "about": "Part of a network of reactions for the thermal atomic layer deposition of Mo on itself. The slab was cut from the crystal at rev-vdW-DF2's lattice (a = 3.149 Å), and is 8.2 Å thick, with its lowest 45% of atoms held. It has narrow (110) terraces, between close-packed steps. In rev-vdW-DF2's tests of this slab with Cl, CO and an adatom, a finer k-mesh than the energies' moved an energy of adsorption by up to 0.02 eV (0.9%), a wider cell (where the site was the same) by 0.010 eV (0.5%), and more held layers by 0.007 eV (0.4%), where the percentages are of those energies' mean size.", "method": "Plane-wave PAW DFT. rev-vdW-DF2 made the structures and vibrations, from starts that learned potentials proposed, and r²SCAN+rVV10, optB88-vdW and RPBE are single points on those structures. optB88-vdW is close kin to rev-vdW-DF2, so their agreement shows little, and RPBE has no dispersion, so it binds large fragments too weakly. A star marks what is adsorbed. Each fragment is alone in its cell on a clean face, where a film that grows is crowded and rough. Energies are electronic, with no zero-point energy unless they say so. The slab is Mo66, with its lowest 30 atoms held, in a cell of 1.11 nm² by 25 Å, with a dipole correction. Its k-mesh is 2×2 shifted for structures and 3×3 for energies, which are extrapolated from a Gaussian smearing of 0.2 eV. Each energy had a search for lower electronic states. rev-vdW-DF2's also tested for a magnet, and the other methods have spin only where it found one. Free molecules and solids were relaxed in rev-vdW-DF2 too, in cells and meshes of their own, and each method has one cutoff for them and the slab. Atoms count as bonded within 1.22 times the sum of their covalent radii plus 0.1 Å, and hollows of different stacking aren't told apart. Wavenumbers are with the slab held still, so by the reduced mass the stretch of a bond to one of its atoms is too low, by up to about half where that atom is much the lighter.", "search": "The learned potential PET-MAD relaxed 112 starts, which were made by docking it at random sites. It then tried 64 changes to the lowest. Another learned potential relaxed 144 more starts. DFT relaxed 5 of the proposed structures.", "known_errors": ["Against 9 binding energies of H, O and small molecules on Ru, Rh and Ir, derived from measurements, the mean absolute error was 0.33 eV (29% of the mean size) in rev-vdW-DF2, 0.49 (43%) in r²SCAN+rVV10, 0.33 (29%) in optB88-vdW and 0.29 (25%) in RPBE. In rev-vdW-DF2, all of them were too strong. RPBE's error is mostly that of NH₃ and two alkanes, which it binds too weakly or not at all. In rev-vdW-DF2, 7 differences between them of over 0.2 eV (0.61 on average) were 25% off, and 100% had the right sign. So rev-vdW-DF2 missed our pass mark (0.2 eV and 25%, with differences under 50% off and 85% right in sign). Trends between faces are barely tested. No measured case had a halogen, a precursor or a large ligand, or was on Mo or a compound.", "In all 26 whole reactions that were checked against tabulated enthalpies (of metal halides, carbonyls and RuO₄), all four methods put the way from the gaseous precursor to the film too far uphill, by a mean 1.6 to 1.9 eV a molecule (47% to 57% of the mean size). Their spread doesn't show this error, and how it's shared among the steps is unknown.", "A random 75 early fragments were searched again, about three times as hard and from another seed. In rev-vdW-DF2 that found a state over 0.1 eV lower (3% of a mean formation energy) in 6 of them, by at most 0.8 eV. The larger ones among them had had about 50 to 65 starts on PET-MAD, where later ones have 112."], "first_starts_that_became_something_else_on_PET-MAD": {"Al(CH3)* + CH3*": 31, "Al* + 2 CH3*": 1}, "formation_energy_eV": {"reaction": "Al(solid) + 2 CH4(g) → Al(CH3)2* + H2(g)", "rev-vdW-DF2": -0.84, "r²SCAN+rVV10": -0.97, "optB88-vdW": -0.91, "RPBE": -0.04, "range": "0.93 eV, 135% of their mean size (0.13 eV without RPBE)", "signs": "agree"}, "in_rev-vdW-DF2": {"bonded": "Al to 6 Mo; C to 1 Mo", "bonds_to_the_slab_Å": {"Al1–Mo(s)": [2.69, 2.71, 2.85, 3.05, 3.17, 3.25], "C2–Mo(s)": [2.26]}, "own_bonds_Å": {"Al1–C2": 2.32, "C2–H3": 1.12, "C2–H4": 1.1, "C2–H5": 1.1, "Al1–C6": 1.99, "C6–H7": 1.1, "C6–H8": 1.1, "C6–H9": 1.1}, "bader_charge_e": 0.11, "bader_charges_e": {"Al1": 1.42, "C2": -0.62, "H3": -0.0, "H4": 0.03, "H5": 0.01, "C6": -0.69, "H7": -0.0, "H8": -0.01, "H9": -0.01}, "work_function_eV": {"clean": 4.45, "with_it": 4.31}, "d_band_centre_of_the_bonded_atoms_when_clean_eV": -0.2, "largest_move_of_a_slab_atom_Å": 0.12, "wavenumbers_cm-1": "47 61 73 99 139 174 200 235 255 399 567 591 594 613 668 1155 1186 1315 1378 1393 1400 2742 2912 2935 2986 2993 3001", "poses_and_their_eV_above_it_on_the_structures_mesh": [["Al to 6 Mo; C to 1 Mo", 0.0], ["Al to 5 Mo; C to 1 Mo", 0.01], ["Al to 5 Mo; C to 1 Mo; H to 1 Mo", 0.16], ["Al to 5 Mo; C to 1 Mo (×2); H to 1 Mo (×2)", 0.23]], "structure_Å": "Al1 0.00 0.00 1.03; C2 -0.89 -1.75 2.27; H3 -1.40 -2.74 2.26; H4 0.02 -1.88 2.88; H5 -1.58 -1.08 2.82; C6 0.45 0.99 2.70; H7 1.29 0.50 3.22; H8 -0.41 1.01 3.38; H9 0.75 2.02 2.49; Mo(s) 1.07 -1.55 -1.37; Mo(s) -0.95 0.31 -1.47; Mo(s) 0.02 2.73 -0.72; Mo(s) 2.05 0.87 -0.74; Mo(s) -0.91 -2.38 0.11; Mo(s) -2.97 -0.44 -0.01"}, "run_times": ["a search for a fragment's poses with the learned potential PET-MAD (75 atoms): 418 s on 16 vCPUs (AMD EPYC).", "relaxations with a learned potential, and not DFT (75 atoms): 33 s on one shared H100.", "rev-vdW-DF2 relaxation of a slab, 6 runs (66 to 75 atoms): 29 to 672 s each on 16 vCPUs (AMD EPYC, Intel Xeon).", "rev-vdW-DF2 single point on a slab, with a search for lower electronic states, 4 runs (66 to 75 atoms): 16 to 991 s each on 16 vCPUs (AMD EPYC, Intel Xeon).", "r²SCAN+rVV10 single point on a slab, with a search for lower electronic states, 2 runs (66 to 75 atoms): 117 to 496 s each on 16 vCPUs (AMD EPYC, Intel Xeon).", "optB88-vdW single point on a slab, with a search for lower electronic states, 2 runs (66 to 75 atoms): 36 to 76 s each on 16 vCPUs (AMD EPYC, Intel Xeon).", "RPBE single point on a slab, with a search for lower electronic states, 2 runs (66 to 75 atoms): 34 to 44 s each on 16 vCPUs (AMD EPYC).", "rev-vdW-DF2 force constants of an adsorbate by finite differences in the DFT code, 2 runs (75 atoms): 489 to 2,427 s each on 16 vCPUs (AMD EPYC, Intel Xeon)."]}